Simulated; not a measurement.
{"formula": "Sr2Ag2F7", "space_group": "C2/m", "property": "relaxed structure and formation energy", "method": {"name": "r²SCAN", "program": "dft", "known_error": "On oxides and halides in our tests, it missed measured formation enthalpies by 0.07 eV per atom and volumes by 1% on average. Its competing phases and elements may have used any of our builds. Put on one zero, their energies agreed within 0.13 meV per atom in nine of ten, but about one magnetic run in fifty ended in another state."}, "notes": ["A learned potential took the relaxation's first steps, and DFT finished it. No distortion of lower symmetry was looked for, except any that an order of spins or orbitals brings, so the crystal may be unstable against one.", "The hull is built from a list of measured and predicted phases of these elements, in the same method. Most of those were relaxed by a learned potential and then loosely by DFT, which in a few left the potential's cell as it was.", "In our tests the cohesive energies of 22 transition metals missed by 0.4 eV per atom on average, and a compound carries its elements' errors in proportion.", "A label such as F1 counts that element's sites, in the structure's order.", "The formation energy is relative to fcc Ag, fcc Sr (ferromagnetic in r²SCAN, unlike the real metal; the moments lower that metal by about 8 meV per Sr atom) and F₂ molecules.", "Our list of phases has no other structure of this formula, so none was compared.", "Its gap is called direct or indirect in the zone of the magnetic cell, which is twice as large as the crystal's primitive cell and folds its bands.", "r²SCAN can choose the wrong magnetic order, or give one to a crystal that really has none."], "caution": "Some of these results are doubtful; see the notes after them.", "values": {"formation_energy_eV_per_atom": -2.733, "energy_above_hull_meV_per_atom": 161, "cohesive_energy_eV_per_atom": 4.14, "band_gap_eV": 0.74, "gap_is_direct": false, "least_direct_gap_eV": 0.78, "density_g_per_cm3": 3.83, "volume_Å3_per_atom": 20.66, "magnetic_order": "antiferromagnetic", "kind_of_order_is_decided_in_this_method": true, "net_moment_μB_per_formula_unit": 0.0, "dimensions_of_bonding": 3, "is_polar": false, "nearest_neighbours_Å": {"Ag–F": 2.09, "Sr–F": 2.37}, "neighbours": {"Ag": "5 F at 2.09 to 2.41 Å [AgF₅ trigonal bipyramid]", "Sr": "6 F (2 at 2.37, 2 at 2.44 and 2 at 2.47 Å)", "F1": "2 Ag at 2.09 Å (180° apart)", "F2": "2 Ag at 2.30 and 2.41 Å and 2 Sr at 2.47 Å", "F3": "1 Ag at 2.26 Å and 2 Sr at 2.37 and 2.44 Å"}, "shortest_distances_of_other_pairs_Å": {"Ag–Ag": 3.57, "Ag–Sr": 3.68, "Sr–Sr": 3.9}, "lowest_mixture_of_other_formulas": [{"formula": "SrAgF4", "space_group": "I4/mcm", "share_of_atoms": 0.545, "formation_energy_eV_per_atom": -2.799, "structure_is_by_analogy": true}, {"formula": "SrF2", "space_group": "Fm-3m", "share_of_atoms": 0.273, "formation_energy_eV_per_atom": -4.24, "structure_is_from": "the Materials Project"}, {"formula": "AgF", "space_group": "P6_3/mmc", "share_of_atoms": 0.182, "formation_energy_eV_per_atom": -1.159, "structure_is_from": "our own calculations"}], "energy_above_that_mixture_meV_per_atom": 161}, "structure": {"cell": {"a": 7.189, "b": 11.133, "c": 5.803, "beta": 101.85}, "sites": [["Ag", "4i", 0.2517, 0, 0.372], ["Sr", "4g", 0, 0.3177, 0], ["F", "2c", 0, 0, 0.5], ["F", "4i", 0.4647, 0, 0.7518], ["F", "8j", 0.2343, 0.1836, 0.2026]], "relaxed_in": "r²SCAN", "before_relaxation": {"source": "a calculated one from the Alexandria database", "space_group": "C2/m", "cell": {"a": 7.283, "b": 11.179, "c": 5.966, "beta": 101.15}, "sites": [["Ag", "4i", 0.2533, 0, 0.3747], ["Sr", "4g", 0, 0.3173, 0], ["F", "2c", 0, 0, 0.5], ["F", "4i", 0.4627, 0, 0.7529], ["F", "8j", 0.2324, 0.1834, 0.1975]]}}, "notes_on_the_results": {"notes": ["Through its 5 F, Ag shares edges with 1 Ag and 2 Sr, and corners with 1 Ag (Ag–F–Ag 180°) and 4 Sr. Through its 6 F, Sr shares edges with 2 Ag and 3 Sr, and corners with 4 Ag.", "The AgF in the mixture lies 20 meV per atom below a measured form, which is in space group Fm-3m (COD 9008598).", "Where a spin is spread over several atoms, as here, the gap in r²SCAN was typically about half of HSE06's in our tests."]}, "run_times": {"relaxation_and_ground_state": ["The learned potential PET-MAD, first guess at the structure, which DFT may not use (11 atoms): 12 s on 4 vCPUs (AMD EPYC).", "r²SCAN single point, 7 runs (11 atoms): from 10 s (80 k-points, light settings) to 22 s (80 k-points, spin-polarised, light settings) on 4 vCPUs (AMD EPYC), summing to 1.9 min.", "r²SCAN single point, 14 runs (spin-polarised): from 7 s (11 atoms, 192 k-points) to 29 s (22 atoms, 96 k-points) on 16 vCPUs (AMD EPYC), summing to 3.1 min.", "r²SCAN relaxation, unconverged (11 atoms, 80 k-points, spin-polarised, 40 steps): 50 s on 16 vCPUs (AMD EPYC).", "r²SCAN relaxation (11 atoms, 80 k-points, spin-polarised, 2 steps): 11 s on 16 vCPUs (AMD EPYC).", "r²SCAN single point with band energies, 2 runs (22 atoms, 96 k-points, spin-polarised): 57 s (bands at 76 k-points) and 1.8 min (bands at 191 k-points) on 16 vCPUs (AMD EPYC).", "Together these used 2.0 vCPU-hours."]}}